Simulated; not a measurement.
{"formula": "Mg2FeRh3", "space_group": "P4/mmm", "property": "Bader charges", "method": {"name": "r²SCAN, with Bader's analysis of the density", "program": "our DFT code", "known_error": "In our tests on over 100 crystals, our DFT code's and VASP's mean charges of an element differed by 0.01 e in the median, and by about 0.3 e at most, in perchlorates, where our DFT code's match a calculation with all the electrons."}, "notes": ["Sites are numbered by element in the order of the structure's list, and are given only where an element's atoms differ by 0.05 e or more.", "A Bader charge is not an oxidation state: in a salt it's usually smaller, and in an alloy it also counts how the atoms share the space.", "Our own script averages the atoms' charges, and gives any maximum of the density on a bond between two like atoms of a non-metal or metalloid to those atoms.", "Electrons between the atoms, as in an electride, count as an atom's unless the density has a maximum there.", "The remaining notes are on the crystal's structure and ground state.", "r²SCAN puts the magnetic metals Cr, Fe and Co too low in energy beside many of their compounds, so one that has been made can seem unstable, most of all where that element is among its competing phases.", "r²SCAN can give a metal moments that are too large, or that the real one lacks, and can choose the wrong order."], "values": {"mean_charges_e": {"Mg": 1.58, "Fe": 0.69, "Rh": -1.29}, "charges_of_unlike_sites_e": {"Rh1": -1.67, "Rh2": -1.1}, "mean_basin_volumes_Å3": {"Mg": 5.1, "Fe": 10.5, "Rh": 21.6}}, "structure": {"cell": {"a": 3.056, "c": 9.166}, "sites": [["Mg", "2g", 0, 0, 0.3322], ["Fe", "1a", 0, 0, 0], ["Rh", "1d", 0.5, 0.5, 0.5], ["Rh", "2h", 0.5, 0.5, 0.1548]], "relaxed_in": "r²SCAN", "starting_structure": "a calculated one from the Alexandria database"}, "ground_state": {"method": "r²SCAN", "program": "our DFT code", "energy_above_hull_meV_per_atom": 1, "magnetic_order": "antiferromagnetic"}, "run_times": {"this_property": ["Our DFT code, r²SCAN single point with Bader charges (12 atoms, 512 k-points, spin-polarised): 19 s on 16 vCPUs (AMD EPYC)."]}}